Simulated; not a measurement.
{"formula": "La2Cu2Sn", "space_group": "Cmmm", "property": "plasma frequency and Fermi velocity", "method": {"name": "r²SCAN", "program": "The DFT code and BoltzTraP2 26.3.1", "known_error": "In our tests on 28 metals, its plasma frequencies missed the measured ones by 13% in the median and were mostly too high, most of all in the magnets Fe and FeSn, at 1.7 and 2.6 times the measured."}, "notes": ["BoltzTraP2 interpolated the bands from 735 irreducible k-points. The sums over the Fermi surface are at 300 K, without spin–orbit coupling. The plasma frequency is Drude's, unscreened. All electrons are taken to have one mean free path λ, which isn't calculated. Correlations that make electrons heavier are left out."], "values": {"plasma_frequency_eV": 3.6, "rms_fermi_velocity_1e5_m_per_s": 4.19, "resistivity_times_mean_free_path_1e-16_ohm_m2": 17.0, "lowest_plasma_frequency_eV": 2.94, "highest_plasma_frequency_eV": 4.63, "resistivity_times_mean_free_path_along_best_axis_1e-16_ohm_m2": 11.1, "resistivity_times_mean_free_path_along_worst_axis_1e-16_ohm_m2": 23.7}, "structure": {"cell": {"a": 4.455, "b": 14.113, "c": 3.863}, "sites": [["La", "4i", 0, 0.1286, 0], ["Cu", "4j", 0, 0.2959, 0.5], ["Sn", "2c", 0.5, 0, 0.5]], "relaxed_in": "r²SCAN", "starting_structure": "a calculated one from the Alexandria database"}, "ground_state": {"method": "r²SCAN", "program": "dft", "energy_above_hull_meV_per_atom": 53, "magnetic_order": "none"}, "notes_on_the_results": {"notes": ["The plasma frequency is 4.63 eV along c, 2.98 along a and 2.94 along b, with a root mean square of 3.60. On their own k-mesh, these sums have 0.69 states per eV and atom at the Fermi level.", "The resistivity times λ is 11.1 × 10⁻¹⁶ Ω m² along c, 22.4 along b and 23.7 along a, with a harmonic mean of 17.0."]}, "run_times": {"this_property": ["r²SCAN single point with band energies, 4 runs (5 atoms, 336 k-points): from 15 s (bands at 116 k-points) to 24 s (bands at 320 k-points) on 4 vCPUs (AMD EPYC), summing to 78 s.", "r²SCAN single point with band energies (5 atoms, 336 k-points, bands at 735 k-points): 11 s on 16 vCPUs (AMD EPYC).", "BoltzTraP2, band interpolation and Boltzmann transport, 3 runs (5 atoms, 4 bands): from 3 s (116 irreducible k-points) to 5 s (735 irreducible k-points) on 4 vCPUs (Intel Xeon), summing to 12 s.", "Together these used 8.9 vCPU-minutes."]}}